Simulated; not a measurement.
{"title": "Rh dissolved in C49 TiSi₂", "series": ["Guests in C49 TiSi₂, between the sites", "Guests in C49 TiSi₂, on the Si site", "Guests in C49 TiSi₂, on the Ti site", "Rh in silicides, between the sites", "Rh in silicides, on a metal's site", "Rh in silicides, on a non-metal's site"], "method": "Plane-wave PAW DFT in our DFT code, in a neutral periodic cell of the ideal crystal, of fixed size, at 0 K, with no zero-point energy or spin–orbit coupling. The learned potentials PET-MAD-S 1.6 and PET-OMat-S 1.0 proposed starting structures, and give none of the values. r²SCAN relaxed them with quicker settings: a 2×2×2 k-mesh, a smearing of 0.2 eV, coarser grids, larger cores for a host's late metals, and plane waves that fade out around 390 eV. r²SCAN's energies are single points at those structures, on a 5×5×5 mesh (interpolated from a coarser one) with that cutoff at 450 eV and a search for lower electronic and magnetic states, and are extrapolated from a smearing of 0.1 eV to none. PBEsol, RPBE and optB86b-vdW gave single points on the coarse mesh, with spin only where r²SCAN has moments and with those structures stretched to each one's own lattice, and take r²SCAN's correction for the mesh.", "definitions": "A solution energy is that of putting one guest atom in the crystal, and is positive where that costs energy. The guest comes from face-centred cubic Rh. A removed host atom goes to a reservoir at either of two limits. Each is where the host meets that pure element (hexagonal close-packed Ti; diamond-cubic Si) or, if that comes first, where the other element's vacancies cost nothing. Each method has its own limits, which are named as in r²SCAN. These are outer bounds, which ignore antisites, the host's other compounds and any that the guest would form. A relaxation volume is by how much the defect would swell the crystal at a fixed shape (which the bulk modulus also assumes), from the cell's pressure. The strain energy is roughly what that swelling would take off the solution energy, and hasn't been taken off. A route's highest saddle includes the making of any vacancy, and so is its activation energy in equilibrium, along its easiest direction. Routes and sites that aren't listed aren't compared, and may be lower.", "known_errors": "These solution energies haven't been checked against measurements. Interstitials' barriers in compounds haven't been checked against measurements. In compounds, activation energies were on average 51% off the measured ones, and 9 of 10 were too high. That misses our mark for the values. In tests, a final mesh 1.6 times as dense moved 9 solution energies by 0.03 eV on average (0.9% of their size, and 0.06 eV at most). Cells of twice the size moved 15 solution energies by 0.05 eV on average (1.4% of their size, and 0.19 eV at most). VASP in our DFT code's place moved 9 solution energies by 0.01 eV on average (0.3% of their size, and 0.03 eV at most).", "doubts": ["Some of these results are doubtful; see the notes after them."], "host": {"name": "C49 TiSi₂", "structure": "ZrSi₂ type (C49)", "space_group": "Cmcm (63)", "r²SCAN lattice constants, Å": [3.527, 13.514, 3.565], "r²SCAN bulk modulus, GPa": 139, "supercell": "120 sites, at least 13.2 Å from their images", "formation energy, eV per atom": {"r²SCAN": -0.55, "PBEsol": -0.67, "RPBE": -0.52, "optB86b-vdW": -0.57}, "r²SCAN mean Bader charges, e": {"Ti": 1.25, "Si": -0.62}, "r²SCAN chemical potentials, in eV from the pure elements'": {"Ti-rich (where Si vacancies cost nothing)": {"Ti": -0.25, "Si": -0.71}, "Si-rich": {"Ti": -1.66, "Si": 0.0}}}, "sites": {"on the Ti site": {"solution energy, eV": {"against pure Ti": {"r²SCAN": 1.9, "PBEsol": 1.93, "RPBE": 1.66, "optB86b-vdW": 1.86}, "Ti-rich (where Si vacancies cost nothing)": {"r²SCAN": 1.65, "PBEsol": 1.93, "RPBE": 1.47, "optB86b-vdW": 1.86}, "Si-rich": {"r²SCAN": 0.24, "PBEsol": -0.09, "RPBE": 0.09, "optB86b-vdW": 0.16}}, "agreement": "r²SCAN, PBEsol, RPBE and optB86b-vdW put its value against pure Ti from 1.66 to 1.93 eV, a spread of 14% of r²SCAN's value.", "in r²SCAN": {"guest's nearest atoms' distances, Å": {"Si": [2.4, 2.4, 2.4, 2.41, 2.65, 2.65, 2.66, 2.66]}, "guest's Bader charge, e": -1.06, "guest's Bader volume, Å³": 17.5, "guest's moment, μB": 0.0, "relaxation volume, Å³": 2.3, "those distances in the perfect crystal, Å": {"Si": [2.58, 2.58, 2.58, 2.58, 2.66, 2.66, 2.66, 2.66, 2.81, 2.81], "Ti": [3.31, 3.31]}, "guest's distance from the site, Å": 0.5, "largest move of a host atom, Å": 0.1, "strain energy of the fixed cell, eV": 0.0, "atoms around the guest (x y z from it, Å)": "Si 1.81 -1.58 -0.01; Si 0.00 -1.56 1.83; Si -1.82 -1.58 -0.01; Si 0.00 -1.55 -1.85; Si 1.69 1.08 1.73; Si -1.69 1.08 1.73; Si 1.68 1.08 -1.75; Si -1.69 1.08 -1.75; Si 1.74 2.70 -0.01; Si -1.75 2.70 -0.01"}}, "on the Si site": {"solution energy, eV": {"against pure Si": {"r²SCAN": -0.82, "PBEsol": -0.61, "RPBE": -0.83, "optB86b-vdW": -0.69}, "Ti-rich (where Si vacancies cost nothing)": {"r²SCAN": -1.52, "PBEsol": -1.62, "RPBE": -1.52, "optB86b-vdW": -1.54}, "Si-rich": {"r²SCAN": -0.82, "PBEsol": -0.61, "RPBE": -0.83, "optB86b-vdW": -0.69}}, "agreement": "r²SCAN, PBEsol, RPBE and optB86b-vdW put its value against pure Si from -0.83 to -0.61 eV, a spread of 27% of r²SCAN's value.", "in r²SCAN": {"guest's nearest atoms' distances, Å": {"Si": [2.45, 2.45, 2.46, 2.46, 2.66, 2.67], "Ti": [2.66, 2.66, 2.88, 2.88]}, "guest's Bader charge, e": -1.09, "guest's Bader volume, Å³": 17.2, "guest's moment, μB": 0.0, "relaxation volume, Å³": 1.4, "those distances in the perfect crystal, Å": {"Si": [2.51, 2.51, 2.51, 2.51, 3.13, 3.13, 3.15, 3.15], "Ti": [2.66, 2.66, 2.66, 2.66]}, "guest's distance from the site, Å": 0.23, "largest move of a host atom, Å": 0.29, "strain energy of the fixed cell, eV": 0.0, "atoms around the guest (x y z from it, Å)": "Si 1.71 0.24 1.74; Si 1.71 0.24 -1.74; Si -1.71 0.24 -1.74; Si -1.71 0.24 1.74; Ti 0.00 -1.81 -1.95; Ti 0.00 -1.81 1.95; Si -1.65 -2.09 0.00; Si 1.65 -2.09 0.00; Ti 1.81 2.25 0.00; Ti -1.81 2.25 0.00; Si 0.00 2.70 -1.77; Si 0.00 2.70 1.77", "each Wyckoff site's energy over the lowest, with the quicker settings, eV": [["4c", 0.84], ["4c", 0.0]]}}, "added, as an interstitial": {"solution energy, eV": {"r²SCAN": 0.31, "PBEsol": 0.6, "RPBE": 0.3, "optB86b-vdW": 0.5}, "agreement": "r²SCAN, PBEsol, RPBE and optB86b-vdW put it from 0.30 to 0.60 eV, a spread of 97% of r²SCAN's value.", "in r²SCAN": {"form": "The guest lies off the sites, 1.86 Å from the nearest.", "guest's nearest atoms' distances, Å": {"Si": [2.2, 2.22, 2.22, 2.24, 2.24], "Ti": [2.8]}, "guest's Bader charge, e": -2.8, "guest's Bader volume, Å³": 20.5, "guest's moment, μB": 0.0, "relaxation volume, Å³": 24.1, "atoms around the guest (x y z from it, Å)": "Si 0.00 2.20 0.00; Si 2.08 -0.78 0.00; Si -2.08 -0.78 0.00; Si 0.00 -0.81 2.09; Si 0.00 -0.80 -2.09; Ti 0.00 -2.80 0.00; Ti 1.79 1.27 1.84; Ti 1.79 1.27 -1.84; Ti -1.79 1.27 1.84; Ti -1.79 1.27 -1.84", "strain energy of the fixed cell, eV": 0.15}}}, "compared": {"Ti-rich (where Si vacancies cost nothing)": {"lowest of these sites": {"r²SCAN": "Si site", "PBEsol": "Si site", "RPBE": "Si site", "optB86b-vdW": "Si site"}, "each route's highest saddle over the guest on its lowest site, eV": {"as an interstitial": {"r²SCAN": 4.99, "PBEsol": 5.31, "RPBE": 4.75, "optB86b-vdW": 5.07}, "by Ti vacancies": {"r²SCAN": 9.93, "PBEsol": 10.66, "RPBE": 9.15, "optB86b-vdW": 10.08}, "by Si vacancies": {"r²SCAN": 1.39, "PBEsol": 1.47, "RPBE": 1.3, "optB86b-vdW": 1.26}}, "lowest of these routes": {"r²SCAN": "by Si vacancies", "PBEsol": "by Si vacancies", "RPBE": "by Si vacancies", "optB86b-vdW": "by Si vacancies"}}, "Si-rich": {"lowest of these sites": {"r²SCAN": "Si site", "PBEsol": "Si site", "RPBE": "Si site", "optB86b-vdW": "Si site"}, "each route's highest saddle over the guest on its lowest site, eV": {"as an interstitial": {"r²SCAN": 4.28, "PBEsol": 4.3, "RPBE": 4.07, "optB86b-vdW": 4.22}, "by Ti vacancies": {"r²SCAN": 6.4, "PBEsol": 5.62, "RPBE": 5.7, "optB86b-vdW": 5.84}, "by Si vacancies": {"r²SCAN": 2.09, "PBEsol": 2.48, "RPBE": 1.99, "optB86b-vdW": 2.11}}, "lowest of these routes": {"r²SCAN": "by Si vacancies", "PBEsol": "by Si vacancies", "RPBE": "by Si vacancies", "optB86b-vdW": "by Si vacancies"}}}, "notes_on_the_results": {"doubts": ["The route by Ti vacancies has doubts, which its own record lists."]}, "run_times": ["r²SCAN relaxation of the perfect supercell, in our DFT code (120 atoms): 64 s on 16 vCPUs (AMD EPYC).", "r²SCAN single points at the full cutoff, on the fine mesh with a search for lower electronic states, and on the coarse mesh, in our DFT code, 9 runs (120 to 121 atoms): 31 to 40 s each on one H100.", "single points in PBEsol, RPBE, optB86b-vdW, in our DFT code, 4 runs (120 to 121 atoms): 9 to 28 s each on one H100.", "relaxations of a reference crystal or molecule in each functional, in our DFT code, 8 runs (1 to 8 atoms): 6 to 66 s each on 8 vCPUs (AMD EPYC).", "a search for single sites' forms with the learned potential PET-OMat-S 1.0, which only proposes structures, 2 runs (120 atoms): 90 to 101 s each on 4 vCPUs (AMD EPYC).", "r²SCAN relaxations of one site, in our DFT code, 2 runs (120 atoms): 299 to 369 s each on 8 vCPUs (AMD EPYC 9755).", "a search for forms and paths with the learned potential PET-OMat-S 1.0, which only proposes structures (121 atoms): 900 s on 8 vCPUs (AMD EPYC).", "a stretch of the search for the lowest path, which is many r²SCAN relaxations and elastic bands, in our DFT code (121 atoms): 543 s on one H100."]}